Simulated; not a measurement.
{"formula": "SrAg2SnSe4", "space_group": "I222", "property": "Seebeck coefficient against doping and temperature", "of": {"carriers": "electrons"}, "method": {"name": "Boltzmann equation at a constant relaxation time, on HSE06's bands with spin–orbit coupling, as our own script fitted them to its levels and r²SCAN's", "program": "The DFT code and BoltzTraP2 26.3.1", "known_error": "In our tests on 16 doped crystals with gaps under 1 eV in r²SCAN, it missed 66 measured coefficients by 20 μV/K in the median, and nine in ten by under 70."}, "notes": ["BoltzTraP2 interpolated the bands from 157 k-points that symmetry leaves distinct, and misses further points near the edges by about 1 meV.", "The undoped values hang on the gap, and the coefficient above all on the assumption that electrons and holes have the same relaxation time. At 300 and 600 K they hold only for a perfect crystal, since a real one's defects can outnumber so few carriers. At 300 K the coefficient can be tens of μV/K off, since the sums count no state over 18 kT from the Fermi level.", "Each mass is that of one parabolic band with as many electrons and the same conductivity or Seebeck coefficient. Those are of the electrons alone, and count the undoped crystal's own among them.", "The values without an axis are for grains of all orientations side by side.", "While one sign of carrier conducts, the coefficient depends on how the relaxation time changes with energy, and not on its length. The second set of values has scattering in proportion to the density of states, which in doped crystals missed measurements by more, nearly always falling short, and sometimes had the wrong sign.", "Doping only moves the Fermi level in the static crystal's bands, which is crude at 10²¹ per cm³. Phonon drag and polarons are left out, and whether the crystal can be so doped or so heated isn't calculated.", "The remaining notes are on the crystal's structure and ground state.", "r²SCAN+rVV10 puts Cu's and Ag's filled d levels too high, so such a compound's gap is typically 0.6 to 1.1 eV too narrow, and can close."], "caution": "Some of these results are doubtful; see the notes after them.", "structure": {"cell": {"a": 7.175, "b": 7.374, "c": 8.004}, "sites": [["Ag", "4i", 0, 0, 0.316], ["Sr", "2b", 0.5, 0, 0], ["Sn", "2d", 0, 0.5, 0], ["Se", "8k", 0.2046, 0.2999, 0.1806]], "relaxed_in": "r²SCAN+rVV10", "starting_structure": "a calculated one, made by putting other elements into a structure from the Materials Project or the Crystallography Open Database and relaxing it with the learned potential PET-OMat"}, "values": {"net_doping_per_cm3": [1e+18, 1e+19, 1e+20, 1e+21], "seebeck_coefficient_microvolt_per_K": {"300 K": [-321, -143, -39, null], "600 K": [-413, -224, -85, null], "900 K": [-333, -289, -140, -86]}, "seebeck_coefficient_with_scattering_by_density_of_states_microvolt_per_K": {"300 K": [-269, -100, -12, null], "600 K": [-356, -169, -26, null], "900 K": [-316, -218, -54, 72]}, "seebeck_coefficient_by_axis_microvolt_per_K": {"a": {"300 K": [-323, -145, -42, null], "600 K": [-417, -228, -88, null], "900 K": [-365, -293, -142, -81]}, "b": {"300 K": [-318, -139, -33, null], "600 K": [-405, -216, -73, null], "900 K": [-237, -275, -127, -90]}, "c": {"300 K": [-320, -142, -41, null], "600 K": [-415, -226, -91, null], "900 K": [-386, -296, -150, -95]}}, "conductivity_over_relaxation_time_1e18_per_ohm_m_s": {"300 K": [0.11, 1.1, 8.7, null], "600 K": [0.1, 1.0, 8.1, null], "900 K": [0.12, 0.85, 6.7, 28]}, "conductivity_over_relaxation_time_by_axis_1e18_per_ohm_m_s": {"a": {"300 K": [0.17, 1.6, 14, null], "600 K": [0.16, 1.6, 13, null], "900 K": [0.18, 1.3, 11, 46]}, "b": {"300 K": [0.094, 0.9, 6.4, null], "600 K": [0.084, 0.81, 5.9, null], "900 K": [0.1, 0.66, 4.8, 18]}, "c": {"300 K": [0.07, 0.67, 5.6, null], "600 K": [0.065, 0.63, 5.2, null], "900 K": [0.072, 0.55, 4.4, 21]}}, "undoped_seebeck_coefficient_microvolt_per_K": {"300 K": -148, "600 K": -65, "900 K": -23}, "undoped_seebeck_coefficient_with_scattering_by_density_of_states_microvolt_per_K": {"300 K": -421, "600 K": -212, "900 K": -119}, "undoped_seebeck_coefficient_by_axis_microvolt_per_K": {"a": {"300 K": -280, "600 K": -155, "900 K": -99}, "b": {"300 K": 152, "600 K": 131, "900 K": 142}, "c": {"300 K": -420, "600 K": -229, "900 K": -156}}, "undoped_conductivity_over_relaxation_time_1e18_per_ohm_m_s": {"300 K": 4.9e-06, "600 K": 0.0058, "900 K": 0.077}, "undoped_conductivity_over_relaxation_time_by_axis_1e18_per_ohm_m_s": {"a": {"300 K": 6.7e-06, "600 K": 0.008, "900 K": 0.11}, "b": {"300 K": 5.3e-06, "600 K": 0.0062, "900 K": 0.083}, "c": {"300 K": 2.6e-06, "600 K": 0.003, "900 K": 0.041}}, "undoped_carriers_of_each_sign_per_cm3": {"300 K": 25000000000000.0, "600 K": 3.1e+16, "900 K": 4.7e+17}, "fermi_level_above_the_conduction_band_bottom_eV": {"300 K": [-0.03, 0.05, 0.26, null], "600 K": [-0.12, 0.02, 0.24, null], "900 K": [-0.22, -0.05, 0.19, 0.47]}, "conductivity_mass_in_electron_masses": {"300 K": [0.26, 0.26, 0.32, null], "600 K": [0.28, 0.28, 0.35, null], "900 K": [0.32, 0.33, 0.42, 1.0]}, "seebeck_mass_in_electron_masses": {"300 K": [0.26, 0.26, 0.28, null], "600 K": [0.27, 0.27, 0.32, null], "900 K": [0.31, 0.32, 0.4, 1.0]}, "highest_power_factor_over_relaxation_time_1e10_W_per_m_K2_s": {"300 K": 6.7, "600 K": 18, "900 K": 21}, "doping_at_that_power_factor_per_cm3": {"300 K": 5e+20, "600 K": 8e+20, "900 K": 8e+20}, "seebeck_coefficient_at_that_power_factor_microvolt_per_K": {"300 K": -51, "600 K": -78, "900 K": -93}, "with_a_coefficient_of_at_least_100_microvolt_per_K": {"highest_power_factor_over_relaxation_time_1e10_W_per_m_K2_s": {"300 K": 2.2, "600 K": 6.1, "900 K": 20}, "doping_at_that_power_factor_per_cm3": {"300 K": 1e+19, "600 K": 4e+19, "900 K": 6e+20}, "seebeck_coefficient_at_that_power_factor_microvolt_per_K": {"300 K": -133, "600 K": -133, "900 K": -100}}, "gap_of_these_bands_eV": 0.62}, "ground_state": {"method": "r²SCAN+rVV10", "program": "dft", "energy_above_hull_meV_per_atom": 10, "magnetic_order": "none"}, "notes_on_the_results": {"notes": ["The bands are r²SCAN's, corrected by a fit to HSE06's own levels at 37 k-points. Near the edges the fit misses a point that is left out of it by about 2 meV, on average.", "The bands have a gap of 0.62 eV, against a gap of 0.20 eV in r²SCAN with spin–orbit coupling. HSE06 was made self-consistent on a thin k-mesh, which can widen a narrow gap by about 0.05 eV.", "Within 0.3 eV of their bottom, the conduction bands have minima at Γ (one valley).", "The undoped crystal's own electrons and holes change the coefficient by 10 μV/K or more up to 10¹⁸ per cm³ at 900 K, and the second set's often at heavier doping and lower temperature too. Those values hang on the gap, and on giving electrons and holes the same relaxation time.", "A null Seebeck coefficient at one doping is where the Fermi level would lie over 0.5 eV beyond the gap, which wasn't calculated.", "The highest power factor is sought among the dopings of 10¹⁷ to 10²¹ per cm³ that give the coefficient the carriers' own sign, and leave the Fermi level within 0.5 eV of the gap. At 300 and 600 K it is still rising at one of those limits. At 300, 600 and 900 K its coefficient is under 100 μV/K in size, so the carriers' own conduction of heat would leave a poor thermoelectric."]}, "run_times": {"this_property": ["r²SCAN single point, 2 runs (8 atoms): 11 s (45 k-points) and 24 s (192 k-points) on 4 vCPUs (AMD EPYC).", "r²SCAN single point with band energies, 2 runs (8 atoms, 108 k-points): 13 s (bands at 8 k-points) and 43 s (bands at 95 k-points) on 4 vCPUs (AMD EPYC).", "r²SCAN+SOC single point with band energies, 6 runs (8 atoms, 96 k-points): from 13 s (bands at 6 k-points) to 32 s (bands at 56 k-points) on 16 vCPUs, summing to 2.0 min.", "Gaussian-process model of a hybrid's correction to the bands, 3 runs: 1 s each on 4 vCPUs (AMD EPYC), summing to 3 s.", "HSE06+SOC single point with band energies, 2 runs (8 atoms, 16 k-points, light settings): 2.3 min (bands at 13 k-points) and 2.6 min (bands at 18 k-points) on 16 vCPUs (AMD EPYC).", "BoltzTraP2, band interpolation and Boltzmann transport (8 atoms, 4 bands, 157 irreducible k-points): 8 s on 4 vCPUs (AMD EPYC).", "BoltzTraP2, band interpolation and search for valleys (8 atoms, 4 bands, 157 irreducible k-points): 8 s on 4 vCPUs (AMD EPYC).", "Together these used 1.9 vCPU-hours."]}}